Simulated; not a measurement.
{"formula": "Sr3Si2As4", "space_group": "C2/c", "property": "point defect", "of": {"defect": "N on As's site", "site": ["As", "8f", 0.2467, 0.1968, 0.2816]}, "method": {"name": "r²SCAN+rVV10 supercell at one k-point, searched from several starting structures in PBEsol, corrected for its size, and set against HSE06's band edges", "program": "VASP 6.6.1, with our DFT code for the band edges and the permittivity, and pydefect 0.10.1 for the correction", "known_error": "This sort of defect wasn't checked systematically, but donors' levels deeper than 0.1 eV were 0.4 eV from measured ones on average, and anion vacancies' 0.6 eV; formation energies were 0.5 eV off for Schottky and Frenkel pairs, nearly all in halides, and a like calculation of neutral oxygen vacancies was 0.8 eV off."}, "notes": ["Charges from +2 to −2 were calculated, in a supercell of 54 atoms whose images lie 10.5 Å apart. There, at one mean-value k-point, away from Γ, VASP relaxed 18 defect structures with PBEsol, and then, with r²SCAN+rVV10, the best at each charge that the defect held. A relaxation stops, often at its first step in the second functional, once it is predicted to gain under 4 meV more in the first or 8 meV in the second, and that gain is counted. One that runs out of steps may have up to 50 meV left. The size correction (after Kumagai and Oba) uses a static permittivity of 13.2 to 15.1 by axis. Of two sites it is on the one that is lowest at a charge of 0, by 0.39 eV in PBEsol. Its other charges were started only there, and on another site its levels may differ.", "N₂ is taken as no richer than at 1000 K and 1 bar, and all else is at 0 K.", "An electron that might trap itself beside it wasn't sought. Only the nearest neighbours are listed, so longer bonds may be left out.", "The remaining notes are on the crystal's structure and ground state.", "The gap in r²SCAN+rVV10 is typically 20 to 30% too narrow, by our tests."], "caution": "Some of these results are doubtful; see the notes after them.", "values": {"host_band_gap_eV": 1.49, "stable_charges": [0], "transition_levels": [], "formation_energy_with_fermi_level_at_valence_band_top_eV": {"0": 1.82}, "formation_energy_with_fermi_level_in_mid_gap_eV": 1.82, "growth_for_these_energies": {"favours_the_defect": "most", "chemical_potentials_from_elements_at_0_K_eV": {"N": -2.35, "As": -0.74}, "in_equilibrium_with": ["elemental Si", "solid Sr₄SiAs₄ from the Materials Project", "solid Si₃N₄ from the Materials Project"]}}, "structure": {"cell": {"a": 9.197, "b": 16.824, "c": 7.373, "beta": 122.49}, "sites": [["Sr", "4e", 0, 0.0582, 0.25], ["Sr", "4e", 0, 0.5655, 0.25], ["Sr", "4e", 0, 0.8136, 0.25], ["Si", "8f", 0.1514, 0.3209, 0.3441], ["As", "8f", 0.245, 0.4334, 0.2523], ["As", "8f", 0.2467, 0.1968, 0.2816]], "relaxed_in": "r²SCAN+rVV10", "starting_structure": "a measured one from the Crystallography Open Database"}, "ground_state": {"method": "r²SCAN+rVV10", "program": "our DFT code", "energy_above_hull_meV_per_atom": 0, "magnetic_order": "none"}, "notes_on_the_results": {"notes": ["Aligned by the mean electrostatic potential, HSE06's valence-band top lies 0.21 eV below r²SCAN+rVV10's, and its conduction-band bottom 0.12 eV above r²SCAN+rVV10's, whose gap is 1.16 eV with the supercell's settings. Unless it is said below, a deep level stays put while those edges move, so its depth changes by that edge's shift.", "The defect is neutral at every Fermi level, with no level in the gap.", "At a charge of 0, it has 2 Si at 1.77 Å, where As had 2 Si at 2.41 Å, and lies 0.7 Å off the site.", "With the Fermi level at the valence-band top, the formation energy is 3.18 eV at a charge of +2, 4.50 eV at −1 and 6.04 eV at −2. By these runs those charges are never stable, and in a larger cell the defect may not keep them."]}, "run_times": {"this_property": ["Our DFT code, r²SCAN single point (18 atoms, 3×3×3 k-mesh): 10 s on 4 vCPUs (AMD EPYC).", "Our DFT code, r²SCAN single point (18 atoms, 90 k-points): 10 s on 16 vCPUs (AMD EPYC).", "Our DFT code, r²SCAN single point with band energies (18 atoms, 3×3×3 k-mesh, bands at 66 k-points): 15 s on 16 vCPUs (AMD EPYC).", "Our DFT code, r²SCAN single point with band energies, 2 runs (18 atoms): 11 s (3×3×3 k-mesh, bands at 5 k-points) and 20 s (40 k-points, bands at 4 k-points) on 4 vCPUs (AMD EPYC).", "Our DFT code, HSE06 single point with band energies (18 atoms, 36 k-points, bands at 5 k-points): 3.0 min on 32 vCPUs (AMD EPYC).", "Our DFT code, r²SCAN DFPT Γ-point phonons, permittivity and Born charges with their ground state (18 atoms, 48 k-points, further k-points of its own for the field's response): 3.0 min on 16 vCPUs (AMD EPYC).", "pydefect, finite-size charge corrections, 23 runs: 2 to 7 s each on 4 vCPUs, summing to 86 s.", "Its runs, timed or not, include those on the perfect crystal, and any on an element, but not those behind its hull of competing phases."]}}